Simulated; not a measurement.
{"formula": "Mg8In3", "space_group": "C2/m", "property": "orbital make-up of the electronic states", "method": {"name": "r²SCAN, with Löwdin's projections of the states", "program": "our DFT code", "known_error": "In our tests on 61 crystals, our DFT code and VASP agreed within 0.05 eV on a centre and 1 point on a share nine times in ten, but another choice of orbitals often changes a share by 10 to 60% of itself, and typically moves a centre by 0.1 eV, or by 0.3 for an early metal's d and 0.7 for a metal's p."}, "notes": ["Our DFT code projects the states on free atoms' orbitals, made orthogonal by Löwdin's method, and our own script averages over energy, so counts and shares are approximate.", "A shell's centre is the mean energy of the middle 80% of its filled states, over all its element's atoms, and its marks are the means around their 10% and 90% points. Its count includes its share of the bonds, so a formally empty shell has one too.", "Energies are from the Fermi level, and states are counted down to −17 eV. A shell may have gaps between its marks, so its centre is a mean and needn't be a level. Weight in a distant band can pull a mark far out, and the centre too.", "Densities of states are of both spins, and are converged to about 5%, except beside narrow peaks and in dips. Those at the Fermi level are averaged over about 0.1 eV, so beside a steep edge they take in its tail.", "These states are calculated without spin–orbit coupling, which would split In 5p."], "caution": "Some of these results are doubtful; see the notes after them.", "structure": {"cell": {"a": 9.96, "b": 4.468, "c": 11.479, "beta": 105.03}, "sites": [["Mg", "4i", 0.1795, 0, 0.2712], ["Mg", "4i", 0.2745, 0, 0.9109], ["Mg", "4i", 0.3663, 0, 0.5461], ["Mg", "4i", 0.4535, 0, 0.1817], ["In", "2a", 0, 0, 0], ["In", "4i", 0.0971, 0, 0.6401]], "relaxed_in": "r²SCAN", "starting_structure": "a calculated one from the Alexandria database"}, "values": {"filled_shells": {"In 5s": {"electrons_per_atom": 1.7, "centre_eV": -5.61, "lower_mark_eV": -7.8, "upper_mark_eV": -1.7}, "In 5p": {"electrons_per_atom": 3.5, "centre_eV": -2.66, "lower_mark_eV": -5.3, "upper_mark_eV": -0.6}}, "states_at_the_fermi_level_per_eV_per_atom": 0.37, "mean_states_per_eV_per_atom_in_ranges_from_the_fermi_level": {"−1.5 to 0 eV": 0.38, "−0.3 to 0 eV": 0.38, "0 to 0.3 eV": 0.37, "0 to 1.5 eV": 0.4}, "shares_at_the_fermi_level_percent": {"In 5p": 38, "In 5s": 5, "the rest": 56}, "states_at_the_fermi_level_per_eV_per_atom_of_its_element": {"In 5s": 0.074, "In 5p": 0.52}}, "ground_state": {"method": "r²SCAN", "program": "our DFT code", "energy_above_hull_meV_per_atom": 18, "magnetic_order": "none"}, "notes_on_the_results": {"notes": ["Within 1.5 eV of the Fermi level the density of states, per eV and atom and averaged over about 0.1 eV, is highest (0.44) at +1.30 eV. Within 1.5 eV of the Fermi level it is lowest (0.36) at +0.20 eV.", "The rest of the states lies in shells that aren't named, such as most elements' outer s, or in no orbital, as between the atoms. At the Fermi level it is so large that the named shells are a poor description. Most metals' empty p shells aren't projected on, so their neighbours' counts and shares take in part of that weight."]}, "run_times": {"this_property": ["Our DFT code, r²SCAN single point with density of states (11 atoms, 324 k-points, 1,536-point k-mesh for the density of states): 32 s on 16 vCPUs (AMD EPYC)."]}}